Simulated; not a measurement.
{"formula": "LiNpCl5", "space_group": "C2/c", "property": "orbital make-up of the electronic states", "method": {"name": "r²SCAN+U (U = 1 eV on Np), with Löwdin's projections of the states", "program": "dft", "known_error": "We haven't tested it with a U on an f shell, and without a U another choice of orbitals often changes a share by 10 to 60% of itself, and typically moves a centre by 0.1 eV, or by 0.3 for an early metal's d and 0.7 for a metal's p."}, "notes": ["The DFT code projects the states on free atoms' orbitals, made orthogonal by Löwdin's method, and our own script averages over energy, so counts and shares are approximate.", "A shell's centre is the mean energy of the middle 80% of its filled states, over all its element's atoms, and its marks are the means around their 10% and 90% points. Its count includes its share of the bonds, so a formally empty shell has one too.", "Energies are from the valence-band top, and states are counted down to −12 eV, or −17 for Np 6d and Cl 3p. A shell may have gaps between its marks, so its centre is a mean and needn't be a level. Weight in a distant band can pull a mark far out, and the centre too.", "The U lowers the filled states of the shell that it acts on and raises the empty ones, so these figures depend on its size.", "In reality the 5f states of Np are much changed by spin–orbit coupling and by correlation, which are left out, so their figures are only a rough guide.", "The shares of the highest filled and the lowest empty state are means over any states that are degenerate with them. Those within 0.3 eV can differ, since a flatter band nearby can outweigh that state.", "The rest of the states lies in shells that aren't named, such as most elements' outer s, or in no orbital, as between the atoms. Most metals' empty p shells aren't projected on, so their neighbours' counts and shares take in part of that weight.", "The d shell of Np is wide enough to take in part of the neighbours' states, so its weight in the filled states can be too high.", "The remaining notes are on the crystal's structure and ground state.", "The ground state's moments on neptunium are the spins alone, without the orbital moments that spin–orbit coupling brings. The real moments on neptunium, and their order, may be quite different, or they may vanish.", "r²SCAN+U can choose the wrong magnetic order, or give one to a crystal that really has none."], "caution": "The crystal's structure or ground state is in some doubt; see the notes after the results.", "values": {"filled_shells": {"Np 6d": {"electrons_per_atom": 2.1, "centre_eV": null, "lower_mark_eV": null, "upper_mark_eV": -1.6}, "Np 5f": {"electrons_per_atom": 3.8, "centre_eV": -0.98, "lower_mark_eV": -1.9, "upper_mark_eV": -0.2}, "Cl 3p": {"electrons_per_atom": 5.4, "centre_eV": -1.65, "lower_mark_eV": -2.8, "upper_mark_eV": -0.7}}, "shares_within_0.3_eV_of_the_valence_band_top_percent": {"Np 5f": 51, "Cl 3p": 48, "the rest": 1}, "shares_within_0.3_eV_of_the_conduction_band_bottom_percent": {"Np 5f": 85, "Cl 3p": 13, "the rest": 2}, "shares_of_the_highest_filled_state_percent": {"Cl 3p": 55, "Np 5f": 45, "the rest": 1}, "shares_of_the_lowest_empty_state_percent": {"Np 5f": 93, "Cl 3p": 6, "the rest": 2}, "other_spins_edge_below_the_valence_band_top_eV": 0.57, "other_spins_edge_above_the_conduction_band_bottom_eV": 0.84, "top_and_bottom_have_opposite_spins": false}, "structure": {"cell": {"a": 10.262, "b": 9.534, "c": 10.038, "beta": 118.67}, "sites": [["Li", "4e", 0, 0.1393, 0.25], ["Np", "4c", 0.25, 0.25, 0], ["Cl", "4e", 0, 0.6671, 0.25], ["Cl", "8f", 0.1227, 0.2987, 0.163], ["Cl", "8f", 0.1655, -0.0088, 0.9657]], "relaxed_in": "r²SCAN+U (U = 1 eV on Np)", "starting_structure": "a calculated one from the Alexandria database"}, "ground_state": {"method": "r²SCAN+U", "program": "dft", "energy_above_hull_meV_per_atom": 20, "magnetic_order": "ferromagnetic", "kind_of_order_is_decided_in_this_method": false}, "notes_on_the_results": {"notes": ["Part of Np 6d lies far down, among the s bands, which pull its lower mark down to −13.9 eV, and can pull its centre too, which comes out at −4.47 eV, so neither is given as a value.", "The remaining notes are on the crystal's structure and ground state.", "The magnetic order is undecided, since the lowest states are too close to rank with confidence.", "The gap depends on the order: in r²SCAN+U and on the same k-points, another state, with opposed spins and no net moment, has a gap that is 0.10 eV wider.", "The electrons with a U may settle in several states, and this is the lowest that a search found in this cell."]}, "run_times": {"this_property": ["r²SCAN+U single point with density of states (14 atoms, 4×4×4 k-mesh, 9×9×9 k-mesh for the density of states, spin-polarised): 2.6 min on 16 vCPUs (Intel Xeon)."]}}